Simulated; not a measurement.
{"film": "amorphous In–Ga–Zn oxide (In:Ga:Zn = 1:3:6)", "defect": "an oxygen vacancy", "method": "Plane-wave PAW DFT in VASP 6.6.1, with the potentials In_d, Ga_d_GW, Zn, O and H, at 450 eV, in a periodic amorphous cell of about 72 metal atoms, made self-consistent at the one k-point (¼, ¼, ¼). Each run begins with a rough one in PBEsol, which in a charged cell gives a BRMIX warning, as it starts from neutral atoms. Every run is a single point at a structure that r²SCAN relaxed in our DFT code, in a cell that a learned potential had quenched. A defect's structure is a minimum from a search about one site. It needn't be the lowest there, nor its charge the stable one. The cell has one defect for about 100 O, and a uniform background cancels any charge. Its O are matched to the perfect film's by the least movement, which also names any vacant site, and a distance from the defect is from the nearest of that site and its H. r²SCAN and LAK are meta-GGAs, and HSE06 is a screened hybrid. A quadrupole coupling, as NMR sees it, is C_Q = eQV_zz/h, where V_zz is the largest principal value in size of the electric field gradient at the nucleus, with the atoms at rest and no spin. η is that tensor's asymmetry, from 0 to 1, and near 1 the sign of C_Q means little. Q is 2.85783 for ²H, −25.58 for ¹⁷O, 772 for ¹¹⁵In, 107 for ⁷¹Ga and 122 for ⁶⁷Zn, in mb (Pyykkö, Mol. Phys. 116, 1328, 2018), the last good to 8%. The cores are frozen, so their polarisation is left out. The atoms described are any H, any hydroxyl's O, the nearest metal to any H on metal and, where electrons are trapped, the nearby metal or pair of metals whose spheres gain most s electrons in r²SCAN. Beside an H, those must also match the metals that hold the electrons in our DFT code. If that leaves no O or no metal, the most changed one is added, which is that within 4 Å whose 1s level the defect moves most, up or down. In, Ga and Zn count as bonded to O within 2.65, 2.35 and 2.5 Å, and to H within 2.45, 2.2 and 2.25, and H to O within 1.3.", "film's_making": "The film is modelled by 8 cubic, periodic and stoichiometric cells of 154 atoms, with no surface and no hydrogen of their own. A learned potential cooled each from a melt, at 10 K/ps from 1,900 to 700 K, at no pressure. r²SCAN relaxed the cells to zero pressure, though a cube keeps a shear stress of about 1 GPa, and aged them: it put a vacancy (neutral, and +2) or a proton at each O, or a hydride beside each metal atom, relaxed, undid that and relaxed again, and kept any form that was over 0.04 eV lower with no O–O or metal–metal bond. A wider search can still find lower ones. A sputtered or ALD film isn't made so, and its structure may differ.", "known_errors": "Against PySCF's r²SCAN with all electrons in 11 small molecules, the gradients at In, Ga and Zn were on average 10 to 12% too small with the usual potentials, and 2 to 4% with semicore ones, which free the next s and p shells. With either they were about 4% too small at O, and 3% too large at H. In four cells of amorphous InGaZnO₄, semicore potentials raised In's by 10%, Ga's by 9% and Zn's by 4%. No value here is corrected for that. In five defects' cells with the usual potentials, a cutoff of 600 eV or four k-points moved an element's in r²SCAN by under 1% on average. No larger cell was tried, and no second code has repeated a film.", "lab_check": "Against seven measured couplings of Zn, Ga and O in crystalline oxides and hydroxides, r²SCAN's median miss was 20%, which misses our bar of 15%, LAK's 20% and HSE06's 18%. r²SCAN's were 20 to 26% too small at three Ga, 43% at the one Zn, and up to 17% too large at three O. With semicore potentials, which we tried afterwards, its median miss was 18%. We found none at In or H, or in a film.", "series": "Quadrupole couplings: oxygen vacancies in amorphous In–Ga–Zn oxide (In:Ga:Zn = 1:3:6)", "cell": {"name": "cell 8, site 78", "atoms_with_no_defect": "In7 Ga21 Zn42 O84", "side_Å": 12.48, "film's_density_g/cm³": 5.44}, "charge": "+2", "metals_about_the_vacant_site_in_the_perfect_film": "GaZn3", "atoms_within_4_Å_of_the_defect_or_described_below,_by_their_numbers_in_this_cell,_xyz_in_Å": "the vacant site: 0.00 0.00 0.00; O 71: 1.39 -1.10 -0.75; Ga 13: 1.43 0.69 -1.22; Zn 35: 0.01 -2.11 0.39; O 87: 0.83 2.24 -0.10; Zn 58: 0.10 1.96 1.80; Zn 68: -2.51 -0.04 1.13; O 70: -1.80 1.63 1.54; O 83: -1.69 -1.72 1.62; O 91: -1.70 1.90 -1.69; O 128: 1.27 -2.10 1.86; O 90: 0.60 0.81 -2.91; O 74: 1.42 0.96 2.87; Ga 20: -0.53 3.22 -1.03; O 148: -1.09 -3.23 -0.58; Ga 11: -1.26 0.74 -3.14; O 82: 3.21 1.06 -1.09; Ga 22: 1.29 -0.86 3.20; O 76: -2.11 -0.83 -2.75; Ga 17: 2.85 -2.25 -1.03; O 139: -3.67 -0.98 -0.11", "nuclei": [{"nucleus": "¹⁷O of atom 87", "is": "the most changed O within 4 Å", "neighbours_(and_how_many_O_each_metal_has)": "Ga at 1.92 Å (4 O), Ga at 2.00 Å (4 O), Zn at 2.06 Å (4 O), Zn at 2.26 Å (4 O)", "from_the_defect_Å": 2.39, "in_the_perfect_film": "Ga at 1.83 Å (4 O), Zn at 1.92 Å (4 O), Zn at 1.93 Å (4 O)", "moved_from_there_Å": 0.52, "in_the_perfect_film_in_r²SCAN": {"C_Q_MHz": 4.21, "η": 0.66}, "C_Q_MHz": {"r²SCAN": 2.4, "LAK": -2.31, "HSE06": 2.51}, "η": {"r²SCAN": 0.98, "LAK": 0.97, "HSE06": 0.94}}, {"nucleus": "⁷¹Ga of atom 13", "is": "the most changed metal within 4 Å", "neighbours": "O at 1.83, 1.85, 1.88 and 2.00 Å; nearest metal Zn at 3.10 Å", "from_the_defect_Å": 2.0, "in_the_perfect_film": "O at 1.85, 1.85, 1.87 and 1.87 Å; nearest metal Zn at 2.91 Å", "moved_from_there_Å": 0.62, "in_the_perfect_film_in_r²SCAN": {"C_Q_MHz": 9.1, "η": 0.97}, "C_Q_MHz": {"r²SCAN": 20.5, "LAK": 20.5, "HSE06": 21.2}, "η": {"r²SCAN": 0.4, "LAK": 0.41, "HSE06": 0.41}}], "other_atoms_within_4_Å": {"columns": "the atom (and its neighbours), its distance from the defect in Å, C_Q in MHz in the perfect film in r²SCAN, the same here in r²SCAN, LAK and HSE06, and η here in r²SCAN", "rows": ["O 71 (Ga2Zn, was Ga2Zn2) 1.92 -2.41 5.91 5.52 6.12 0.81", "Zn 35 (4 O, was 5 O) 2.14 -30.6 36.3 36.8 -37.5 0.98", "Zn 58 (4 O) 2.67 16.0 32.5 33.1 32.6 0.31", "Zn 68 (4 O) 2.75 -21.2 41.0 41.5 41.6 0.65", "O 70 (InZn3) 2.88 1.32 -1.23 -1.16 -1.19 0.73", "O 83 (GaZn3) 2.91 3.57 -2.55 -2.40 -2.72 0.33", "O 91 (Ga3) 3.06 4.50 4.09 3.79 4.26 0.48", "O 128 (Ga2Zn) 3.08 4.66 5.40 5.03 5.60 0.51", "O 90 (Ga2Zn) 3.08 4.95 5.63 5.27 5.82 0.79", "O 74 (GaZn3) 3.34 2.39 2.39 2.33 2.46 0.60", "Ga 20 (4 O) 3.42 15.7 -12.1 -12.2 -12.9 0.42", "O 148 (Zn3) 3.46 3.48 4.29 3.91 4.47 0.18", "Ga 11 (4 O) 3.46 16.0 18.6 18.8 19.4 0.13", "O 82 (GaZn2) 3.55 5.34 4.52 4.21 4.69 0.59", "Ga 22 (4 O) 3.56 6.4 10.8 10.7 11.0 0.30", "O 76 (Ga2Zn) 3.56 4.05 4.27 3.94 4.46 0.76", "Ga 17 (4 O) 3.77 26.2 -12.8 -12.8 -13.4 0.99", "O 139 (GaZn3) 3.80 2.57 1.29 -1.22 1.40 0.96"]}, "run_times": ["r²SCAN ground state, with core levels and field gradients, in VASP, 2 runs (153 to 154 atoms): 417 to 494 s each on 16 vCPUs (AMD EPYC, Intel Xeon).", "LAK ground state, with core levels and field gradients, in VASP (153 atoms): 682 s on 16 vCPUs (Intel Xeon).", "HSE06 ground state, with core levels and field gradients, in VASP (153 atoms): 2,959 s on 16 vCPUs (AMD EPYC)."]}